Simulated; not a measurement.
{"formula": "Ca7NbSi2N9", "space_group": "P2_1/m", "property": "large polarons", "method": {"name": "r²SCAN, by Fröhlich's model and Feynman's solution of it, from the band masses, the Born charges and the vibrations at Γ", "program": "dft", "known_error": "In our tests on six simple semiconductors and halides, the electrons' coupling lay within 20% of the value that follows from measurements in five (listed by Devreese, arXiv:cond-mat/0004497) and was half of it in CuCl (whose measured phonon we took from memory), and holes, edges of d or f bands and compounds of Pb, Bi or Po weren't tested."}, "notes": ["Masses are in electron masses, at the polar phonons' energy from each band edge, and α is the Fröhlich coupling. The model leaves out short-range forces, which can trap a carrier whatever its α.", "The remaining notes are on the crystal's structure and ground state.", "The gap in r²SCAN is typically 20 to 30% too narrow, by our tests."], "values": {"electron_frohlich_coupling": 2.12, "electron_polaron_binding_meV": 120, "electron_polaron_mass_m_e": 1.2, "hole_frohlich_coupling": 2.93, "hole_polaron_binding_meV": 170, "hole_polaron_mass_m_e": 3.2, "mean_longitudinal_polar_phonon_meV": 54}, "structure": {"cell": {"a": 6.022, "b": 9.885, "c": 8.964, "beta": 92}, "sites": [["Ca", "2e", 0.0902, 0.25, 0.1987], ["Ca", "4f", 0.0691, 0.5781, 0.1691], ["Ca", "4f", 0.2488, 0.078, 0.5049], ["Ca", "4f", 0.4321, 0.5558, 0.8336], ["Nb", "2e", 0.7204, 0.25, 0.438], ["Si", "2e", 0.324, 0.25, 0.938], ["Si", "2e", 0.5411, 0.25, 0.7223], ["N", "2e", 0.2467, 0.25, 0.7412], ["N", "2e", 0.4431, 0.25, 0.3332], ["N", "2e", 0.62, 0.25, 0.9158], ["N", "4f", 0.1155, 0.5986, 0.6575], ["N", "4f", 0.2327, 0.1007, 0.0181], ["N", "4f", 0.3664, 0.6098, 0.3695]], "relaxed_in": "r²SCAN", "starting_structure": "a calculated one from the Materials Project"}, "ground_state": {"method": "r²SCAN", "program": "dft", "energy_above_hull_meV_per_atom": 0, "magnetic_order": "none"}, "notes_on_the_results": {"notes": ["ε∞ is 5.26 and ε₀ is 21.8, and 1/ε∞ − 1/ε₀, as a mean over directions, is 0.142. The longitudinal polar modes that screen most lie between 21 and 108 meV. One mean stands for them only roughly.", "Electrons, at Γ: the conductivity mass is 0.74, and α uses ⟨√m⟩² = 0.83. Summed over the polar modes, α is 2.12, and with a mean phonon of 55 meV the length √(ħ/2mω) is 9.1 Å. The polaron is bound by 120 meV, and its mass is 1.2. With the band's anisotropy, the coupling adds to the polaron's mass, to first order, as α = 2.60 would in a round band. By direction and band, the masses run from about 0.38 to 2.3 or more, so one mass stands for them only roughly.", "Holes, at Γ: the conductivity mass is 1.2, and α uses ⟨√m⟩² = 1.6. Summed over the polar modes, α is 2.93, and with a mean phonon of 56 meV the length √(ħ/2mω) is 6.5 Å. The polaron is bound by 170 meV, and its mass is 3.2. With the band's anisotropy, the coupling adds to the polaron's mass, to first order, as α = 4.29 would in a round band. By direction and band, the masses run from about 0.54 to 37 or more, so one mass stands for them only roughly. Many carriers would lie further from the edge than the band was followed, so the conductivity mass and the polaron's mass are rough. The band is no ellipsoid, and by a rough estimate its warping could change the polaron's mass by a tenth to a fifth.", "Each band within 0.12 eV of an edge is calculated out to 0.4 Å⁻¹ from it, and interpolated smoothly between the calculated directions. The conductivity mass is from the carriers' mean squared speed in those bands, by Boltzmann's weights. Their kT is set to two fifths of the phonons' energy, so that a parabolic band's current would be carried at that energy.", "For the coupling and the range of masses, a band is taken as a parabola in each direction, which understates α and the polaron's mass where it flattens further out. Where it doesn't reach the phonons' energy, the parabola is fitted where it comes nearest to that, and is rough. In the coupling, a split-off band counts by its Boltzmann factor at 300 K, or is left out if it's over 0.04 eV away and flat in some direction. A polaron's mass is the conductivity mass times the factor that Feynman's whole solution gives for the ellipsoid that best fits its band."]}, "run_times": {"this_property": ["r²SCAN DFPT Γ-point phonons, permittivity and Born charges with their ground state (38 atoms, 36 k-points, further k-points of its own for the field's response): 3.7 min on 16 vCPUs (AMD EPYC).", "r²SCAN single point with band energies, 3 runs (38 atoms, 24 k-points): from 14 s (bands at 20 k-points) to 40 s (bands at 105 k-points) on 16 vCPUs (AMD EPYC), summing to 71 s.", "r²SCAN single point with band energies (38 atoms, 24 k-points, bands at 169 k-points): 52 s on 16 vCPUs (Intel Xeon).", "Together these used 92 vCPU-minutes."]}}